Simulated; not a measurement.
{"formula": "ScCoSi2", "space_group": "Immm", "property": "Bader charges", "method": {"name": "r²SCAN, with Bader's analysis of the density", "program": "our DFT code", "known_error": "In our tests on over 100 crystals, our DFT code's and VASP's mean charges of an element differed by 0.01 e in the median, and by about 0.3 e at most, in perchlorates, where our DFT code's match a calculation with all the electrons."}, "notes": ["Sites are numbered by element in the order of the structure's list, and are given only where an element's atoms differ by 0.05 e or more.", "A Bader charge is not an oxidation state: in a salt it's usually smaller, and in an alloy it also counts how the atoms share the space.", "Our own script averages the atoms' charges, and gives any maximum of the density on a bond between two like atoms of a non-metal or metalloid to those atoms.", "Electrons between the atoms, as in an electride, count as an atom's unless the density has a maximum there.", "The remaining notes are on the crystal's structure and ground state.", "r²SCAN puts the magnetic metals Cr, Fe and Co too low in energy beside many of their compounds, so one that has been made can seem unstable, most of all where that element is among its competing phases."], "structure": {"cell": {"a": 3.891, "b": 8.153, "c": 14.66}, "sites": [["Sc", "4g", 0, 0.2369, 0], ["Sc", "4i", 0, 0, 0.2078], ["Co", "8l", 0, 0.2507, 0.3542], ["Si", "4i", 0, 0, 0.4155], ["Si", "4j", 0.5, 0, 0.0785], ["Si", "8l", 0, 0.3396, 0.1981]], "relaxed_in": "r²SCAN", "starting_structure": "a calculated one from the Alexandria database"}, "values": {"mean_charges_e": {"Sc": 1.58, "Co": -1.19, "Si": -0.19}, "charges_of_unlike_sites_e": {"Sc1": 1.63, "Sc2": 1.53, "Si1": -0.08, "Si2": -0.73, "Si3": 0.01}, "mean_basin_volumes_Å3": {"Sc": 10.6, "Co": 15.1, "Si": 16.2}}, "ground_state": {"method": "r²SCAN", "program": "our DFT code", "energy_above_hull_meV_per_atom": 49, "magnetic_order": "none"}, "notes_on_the_results": {"notes": ["The remaining notes are on the crystal's structure and ground state.", "The crystal lies 49 meV per atom above another structure of this formula, one from our own calculations in space group P6_3/mmc."]}, "run_times": {"this_property": ["Our DFT code, r²SCAN single point with Bader charges (16 atoms, 400 k-points): 24 s on 16 vCPUs (Intel Xeon)."]}}